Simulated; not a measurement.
{"reaction": "Al(CH2tBu)Cl2 → AlCl2 + CH2tBu", "what": "Loss of CH2tBu from dichloro(neopentyl)aluminium as a radical, in the gas", "ligands": {"CH2tBu": "neopentyl"}, "about": "Each species is calculated as one uncharged molecule in vacuum, in its lowest form found, whatever its form in a real solid, liquid or vapour. Molecules are chosen to fill series, and some have never been made.", "series": ["Loss of CH2tBu from M(CH2tBu)Cl2 as a radical, in the gas", "Loss of X from AlCl2X as a radical, in the gas"], "method": {"program": "The DFT code, in Gaussian basis sets, with all electrons and scalar relativity (X2C).", "structures": "Shapes, conformers and spins were searched with the learned potential OrbMol-v2. The lowest few of each spin were then relaxed in PBE0-D3(BJ), which also gave the harmonic vibrations. That used x2c-TZVPPall on C and H, and the energies' basis on other atoms.", "energies": "Single points on those structures, each with a search for lower electronic states, in x2c-TZVPPall (quadruple zeta from K on) with added diffuse functions, and with no counterpoise correction. Open shells are unrestricted, and so is a singlet where that lowers it. Each species has the spin that is lowest in ωB97M-V, which is the main method. ωB97M(2) is a double hybrid.", "CCSD(T)": "On restricted Hartree–Fock orbitals, in x2c-TZVPPall, plus MP2's change on going to x2c-QZVPPall with added diffuse functions. Hf to Hg instead have cc-pwCVTZ-PP and cc-pwCVQZ-PP, with core potentials. The valence is correlated, with any shells just under it, and the rest is frozen. It isn't extrapolated to a complete basis.", "thermal_terms": "An ideal gas at 1 bar, of rigid rotors with PBE0-D3(BJ)'s unscaled harmonic vibrations. The entropy of modes under about 100 cm⁻¹ is damped by Grimme's formula. Only one conformer counts, so entropies and free energies of floppy molecules are rough. All the methods share these terms, and the spin–orbit shift.", "charges_and_bond_orders": "Intrinsic charges and spin populations come from the DFT code's own form of intrinsic atomic orbitals, and bond orders are Wiberg–Mayer indices in similar orbitals.", "spin_orbit_coupling": "Only degenerate radicals' first-order lowering is counted, from their PBE0 orbitals, or for a free atom from the DFT code's built-in PBE atom."}, "check_against_measurements": "This reaction counts as unchecked, as the check had too few cases like it. On 36 measured main-group bond enthalpies (nearly all to H, halogens or alkyls, and none of them to Ga or In), ωB97M-V is off by a mean of 10 kJ/mol (3.1%), and passes the marks that were set beforehand.", "check_of_the_search": "Of 139 random reactions that were searched again, with 2.5 times the effort and other random starts, 0 of 263 species and 2 of 32 saddles came out over 4 kJ/mol lower. The largest fall in a barrier was 41 kJ/mol (13%). The reaction enthalpies moved by a mean of 0.1 kJ/mol (0.04%). That leaves out 1 whose repeat hadn't ended.", "products_less_reactants": {"enthalpy_at_298_K_kJ_per_mol": {"ωB97M-V": 346.3, "PBE0-D3(BJ)": 322.1, "r²SCAN-D4": 306.9, "ωB97M(2)": 340.7, "CCSD(T)": 335.7}, "agreement": "The 5 values agree on its sign. They span 39 kJ/mol, or 11% of ωB97M-V's.", "its_parts_kJ_per_mol": {"ωB97M-V electronic energy": 357.4, "spin–orbit shift": 0.0, "PBE0-D3(BJ) zero-point energy": -13.3, "heating to 298 K": 2.1}, "PBE0-D3(BJ)_entropy_at_298_K_J_per_mol_K": 188, "ωB97M-V_Gibbs_energy_at_1_bar_kJ_per_mol": {"298 K": 290, "500 K": 250, "700 K": 209}, "D3(BJ)_dispersion's_part_of_PBE0's_value_kJ_per_mol": 14.7}, "the_broken_bond_in_PBE0-D3(BJ)": {"ligand": "CH2tBu", "distances_Å": {"Al–C": 1.941}, "bond_order": 0.82, "relaxed_force_constant_N_per_m": 235, "ligand's_intrinsic_charge_e": -0.3, "ligand's_Bader_charge_e": -0.68, "electronic_energy_to_part_the_unrelaxed_fragments_kJ_per_mol": 367, "their_relaxation_afterwards_kJ_per_mol": {"the rest": -1, "the ligand": -35}}, "ceilings_on_the_rate": {"method": "A rough ceiling, as no path was searched: the equilibrium constant, times the rate at which the two products would rejoin if every collision of hard spheres 5 Å across did so, and at most kT/h. A barrier to rejoining, a change of spin or the need to line up makes the real rate lower, perhaps by powers of ten. It's the forward rate alone, in the high-pressure limit, so a small molecule at a reactor's pressure can be far slower, and a surface far faster. The rates aren't checked against measurements, and an error of 10 kJ/mol changes one 8-fold at 300 °C. The methods share their entropies, whose error can be tenfold too, and isn't in the spread.", "200 °C": {"log10_of_the_rate_per_s": {"ωB97M-V": -18.4, "PBE0-D3(BJ)": -15.7, "r²SCAN-D4": -14.1, "ωB97M(2)": -17.8, "CCSD(T)": -17.2}, "spread_across_methods_in_powers_of_ten": 4.3, "in_ωB97M-V": {"set_by": "the products' parting", "ΔH_kJ_per_mol": 346, "log10_of_the_prefactor_of_exp(−ΔH/RT)_per_s": 19.8}}, "300 °C": {"log10_of_the_rate_per_s": {"ωB97M-V": -11.7, "PBE0-D3(BJ)": -9.5, "r²SCAN-D4": -8.1, "ωB97M(2)": -11.2, "CCSD(T)": -10.7}, "spread_across_methods_in_powers_of_ten": 3.6, "in_ωB97M-V": {"set_by": "the products' parting", "ΔH_kJ_per_mol": 345, "log10_of_the_prefactor_of_exp(−ΔH/RT)_per_s": 19.7}}, "400 °C": {"log10_of_the_rate_per_s": {"ωB97M-V": -7.0, "PBE0-D3(BJ)": -5.1, "r²SCAN-D4": -3.9, "ωB97M(2)": -6.5, "CCSD(T)": -6.2}, "spread_across_methods_in_powers_of_ten": 3.1, "in_ωB97M-V": {"set_by": "the products' parting", "ΔH_kJ_per_mol": 344, "log10_of_the_prefactor_of_exp(−ΔH/RT)_per_s": 19.7}}}, "species": [{"species": "Al(CH2tBu)Cl2", "name": "dichloro(neopentyl)aluminium", "formula": "C5H11AlCl2", "spin": "singlet", "starts_relaxed": {"by the learned potential": 32, "by DFT, until clearly higher": 3}, "in_PBE0-D3(BJ)": {"bonds_to_the_centre": [{"ligand": "CH2tBu", "count": 1, "distances_Å": {"Al–C": 1.941}, "bond_order": 0.82, "relaxed_force_constant_N_per_m": 235, "ligand's_intrinsic_charge_e": -0.3}, {"ligand": "Cl", "count": 2, "distances_Å": {"Al–Cl": 2.096}, "bond_order": 0.94, "relaxed_force_constant_N_per_m": 249, "ligand's_intrinsic_charge_e": -0.37}], "angles_degrees": {"C–Al–Cl": [121, 124], "Cl–Al–Cl": [115]}, "centre's_charge_e": {"intrinsic": 1.03, "Bader": 2.33}, "dipole_moment_D": 2.73, "highest_filled_level_eV": -8.17, "orbital_gap_eV": 7.35, "zero_point_energy_kJ_per_mol": 399.6, "entropy_at_298_K_J_per_mol_K": 441, "strongest_harmonic_infrared_bands_[cm⁻¹,km/mol]": [[567, 120], [695, 57], [713, 65], [2970, 58], [3120, 80]], "atoms_Å": "Al 0.000 0.000 0.000; C -1.083 -3.504 2.110; C -1.157 -2.440 1.018; C -2.262 -1.443 1.359; C -1.473 -3.109 -0.316; C 0.189 -1.693 0.929; H -0.887 -3.051 3.085; H -2.021 -4.062 2.179; H -0.281 -4.215 1.903; H -2.398 -0.704 0.553; H -2.041 -0.899 2.281; H -3.229 -1.936 1.480; H -1.529 -2.382 -1.130; H -2.431 -3.632 -0.268; H -0.703 -3.839 -0.575; H 0.543 -1.448 1.937; H 0.952 -2.334 0.475; Cl -0.360 0.179 -2.057; Cl 0.160 1.812 1.039"}}, {"species": "AlCl2", "name": "aluminium dichloride", "formula": "AlCl2", "spin": "doublet", "⟨S²⟩_in_ωB97M-V": 0.751, "starts_relaxed": {"by the learned potential": 8, "by DFT, until clearly higher": 3}, "in_PBE0-D3(BJ)": {"bonds_to_the_centre": [{"ligand": "Cl", "count": 2, "distances_Å": {"Al–Cl": 2.101}, "bond_order": 1.0, "relaxed_force_constant_N_per_m": 241, "ligand's_intrinsic_charge_e": -0.36}], "angles_degrees": {"Cl–Al–Cl": [119]}, "centre's_charge_e": {"intrinsic": 0.72, "Bader": 1.63}, "centre's_intrinsic_spin_population": 0.83, "dipole_moment_D": 1.49, "highest_filled_level_eV": -6.72, "orbital_gap_eV": 3.38, "zero_point_energy_kJ_per_mol": 7.0, "entropy_at_298_K_J_per_mol_K": 290, "strongest_harmonic_infrared_bands_[cm⁻¹,km/mol]": [[144, 7], [456, 46], [571, 169]], "atoms_Å": "Al 0.000 0.000 0.000; Cl 0.997 0.455 -1.792; Cl 0.917 -1.303 1.369"}}, {"species": "CH2tBu", "name": "neopentyl radical", "formula": "C5H11", "smiles": "[CH2]C(C)(C)C", "spin": "doublet", "⟨S²⟩_in_ωB97M-V": 0.753}], "run_times": ["search over shapes, conformers and spins, with the learned potential OrbMol-v2, 3 runs (3 to 19 atoms): 9 to 82 s each on 4 vCPUs (AMD EPYC).", "PBE0-D3(BJ) relaxations and vibrations, in the DFT code (19 atoms): 179 s on 8 vCPUs (AMD EPYC).", "single points in four functionals, with PBE0's charges and bond orders, in the DFT code (19 atoms): 111 s on 8 vCPUs (AMD EPYC).", "PBE0-D3(BJ) relaxations and vibrations, in the DFT code, 2 runs (3 to 16 atoms): 31 to 80 s each on 4 vCPUs (AMD EPYC).", "single points in four functionals, with PBE0's charges and bond orders, in the DFT code, 2 runs (3 to 16 atoms): 10 to 75 s each on 4 vCPUs (AMD EPYC).", "CCSD(T) in a triple-zeta basis, and MP2 in a quadruple-zeta one, in the DFT code, 2 runs (16 to 19 atoms): 175 to 563 s each on 16 vCPUs (AMD EPYC).", "CCSD(T) in a triple-zeta basis, and MP2 in a quadruple-zeta one, in the DFT code (3 atoms): 8 s on 4 vCPUs (AMD EPYC).", "PBE0-D3(BJ) single points of the two unrelaxed fragments, in the DFT code (3 atoms): 7 s on 4 vCPUs (AMD EPYC)."]}